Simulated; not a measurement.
{"formula": "SrBr2", "space_group": "Pnma", "property": "Bader charges", "method": {"name": "r²SCAN+rVV10, with Bader's analysis of the density", "program": "our DFT code", "known_error": "In our tests on over 100 crystals, our DFT code's and VASP's mean charges of an element differed by 0.01 e in the median, and by about 0.3 e at most, in perchlorates, where our DFT code's match a calculation with all the electrons."}, "notes": ["A Bader charge is not an oxidation state: in a salt it's usually smaller, and in an alloy it also counts how the atoms share the space.", "Our own script averages the atoms' charges, and gives any maximum of the density on a bond between two like atoms of a non-metal or metalloid to those atoms.", "The remaining notes are on the crystal's structure and ground state.", "A real form can lie above another if it is made at high pressure or temperature. DFT can also misrank two forms, as r²SCAN puts rutile above anatase, and hcp Co above bcc.", "The gap of a halide in r²SCAN+rVV10 is typically 25 to 35% too narrow, by our tests."], "values": {"mean_charges_e": {"Sr": 1.6, "Br": -0.8}, "mean_basin_volumes_Å3": {"Sr": 19.5, "Br": 40.4}}, "structure": {"cell": {"a": 11.279, "b": 4.675, "c": 7.753}, "sites": [["Sr", "4c", 0.1684, 0.25, 0.1377], ["Br", "4c", 0.3781, 0.25, 0.8833], ["Br", "4c", 0.3905, 0.25, 0.3817]], "relaxed_in": "r²SCAN+rVV10", "starting_structure": "a calculated one from the Materials Project"}, "ground_state": {"method": "r²SCAN+rVV10", "program": "our DFT code", "energy_above_hull_meV_per_atom": 12, "magnetic_order": "none"}, "notes_on_the_results": {"notes": ["The remaining notes are on the crystal's structure and ground state.", "The crystal lies 12 meV per atom above another structure of this formula, a measured one (COD 1535424) in space group P4/n."]}, "run_times": {"this_property": ["Our DFT code, r²SCAN+rVV10 single point with Bader charges (12 atoms, 96 k-points): 27 s on 4 vCPUs (AMD EPYC)."]}}